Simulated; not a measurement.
{"formula": "SrMgH4", "space_group": "Cmc2_1", "property": "spontaneous polarisation and its reversal", "method": {"name": "r²SCAN, by the Berry phase along a path from a relaxed non-polar structure, at 0 K", "program": "The DFT code, with our own scripts for that structure, the path, the branch and the barrier", "known_error": "In our tests on 22 ferroelectric phases, the polarisation at 0 K was typically 28% from the one measured at finite temperature and usually too high, by half or more in all five with barriers under 5 meV per atom. At worst it was 6.6 times the measured one in SrBi₂Ta₂O₉ and 3.5 times in Sn₂P₂S₆, or 1.9 and 2.3 times other published values, which we took up only after seeing those misses. No measurement tests the barrier or the field."}, "notes": ["The polarisation is the change from the reference, a non-polar structure halfway to the reversed crystal, on the one branch that the Berry phase follows over 7 points of a path from there to the crystal, which are interpolated and not relaxed. It is the charge that this route carries, and one that moves other atoms, or turns whole molecules, can give another size or the opposite sign.", "The reference was relaxed with its symmetry held, and is given with its own axes, origin and order of sites.", "The reference is the top of the path. Another route could be easier.", "The ideal field comes from the path's steepest slope of the energy against the polarisation, with the whole crystal turning over at once. Real crystals switch at far lower fields, by moving the walls between domains, if they don't break down first.", "Of three far references that were found, DFT was given only the one that a learned potential, PET-OMat, chose after relaxing each itself. No value here is the potential's.", "References were sought only in the crystal's primitive cell. An antipolar order that needs a larger cell wasn't tried, and could lie far lower, even below the crystal.", "The remaining notes are on the crystal's structure and ground state.", "The gap in r²SCAN is typically 20 to 30% too narrow, by our tests."], "caution": "Some of these results are doubtful; see the notes after them.", "values": {"spontaneous_polarisation_μC_per_cm2": 16.7, "switching_barrier_upper_bound_meV_per_atom": 23.5, "polar_well_depth_upper_bound_meV_per_atom": 23.5, "ideal_switching_field_upper_bound_MV_per_cm": 28.0, "its_components_along_the_axes_μC_per_cm2": {"c": -16.7}, "quanta_between_branches_μC_per_cm2": {"c": 59.9}, "shifts_along_the_polarisation_Å": {"Sr": 0.31, "Mg": 0.06, "H1": -0.1, "H2": 0.34, "H3": 0.2, "H4": -0.44}, "reference_band_gap_eV": 2.63, "reference_energy_above_the_crystal_meV_per_atom": 23.5, "reference_structure": {"space_group": "Cmcm", "cell": {"a": 4.013, "b": 13.449, "c": 5.423}, "sites": [["Sr", "4c", 0, 0.3535, 0.25], ["Mg", "4c", 0, 0.0954, 0.25], ["H", "4a", 0, 0, 0], ["H", "4c", 0, 0.5891, 0.25], ["H", "8f", 0, 0.1906, 0.5025]]}}, "structure": {"cell": {"a": 3.956, "b": 13.513, "c": 5.562}, "sites": [["Sr", "4a", 0, 0.1515, 0], ["Mg", "4a", 0, 0.4153, 0.0444], ["H", "4a", 0, 0.0752, 0.5733], ["H", "4a", 0, 0.3, 0.2464], ["H", "4a", 0, 0.3338, 0.7682], ["H", "4a", 0, 0.4616, 0.3858]], "relaxed_in": "r²SCAN", "starting_structure": "a calculated one from the Materials Project"}, "ground_state": {"method": "r²SCAN", "program": "dft", "energy_above_hull_meV_per_atom": 0, "magnetic_order": "none"}, "notes_on_the_results": {"notes": ["The shifts of the crystal's sites run from the reference to the crystal, and are measured from the mean of the H atoms. The largest shift in any direction is 0.68 Å, of H.", "The path has a gap at every point that was calculated.", "Another reference, in space group Cmcm, lies 38.9 meV per atom above the crystal. Its unrelaxed path's barrier is 38.9 meV per atom. By that route the polarisation would be 13.2 μC/cm² along +c, since other atoms end in other places, and so more or less charge is carried across the crystal.", "The search went on to far references, which take a large shear, or a shift of over 1.2 Å for some atom or 0.56 Å as a root mean square. Their paths' values are printed only for comparison, since a real crystal may well not switch by so long a route.", "A far one, in space group P-1, lies 153 meV per atom above the crystal. Its unrelaxed path's barrier is 192 meV per atom, and it carries 46.7 μC/cm².", "The remaining notes are on the crystal's structure and ground state.", "Learned potentials relaxed some other structures of this formula and put them higher, and DFT didn't calculate them, so one may still be lower."]}, "run_times": {"this_property": ["r²SCAN relaxation, 2 runs (12 atoms, 72 k-points, 7 steps): 11 s each on 4 vCPUs (AMD EPYC).", "r²SCAN relaxation, 3 runs (12 atoms): from 6 s (60 k-points, 13 steps) to 13 s (72 k-points, 9 steps) on 16 vCPUs (AMD EPYC), summing to 29 s.", "r²SCAN single point, 2 runs (12 atoms): 7 s (240 k-points) and 8 s (270 k-points) on 4 vCPUs (AMD EPYC).", "r²SCAN single point with band energies, 8 runs (12 atoms, 72 k-points): from 5 s (bands at 11 k-points) to 12 s (bands at 103 k-points) on 4 vCPUs (AMD EPYC), summing to 64 s.", "r²SCAN single point with band energies (12 atoms, 72 k-points, bands at 240 k-points): 6 s on 16 vCPUs (AMD EPYC).", "r²SCAN single point with Berry-phase polarisation, 14 runs (12 atoms): from 8 s (245 k-points) to 15 s (567 k-points) on 4 vCPUs (AMD EPYC), summing to 2.6 min.", "r²SCAN single point with Berry-phase polarisation, 9 runs (12 atoms, 567 k-points): 12 to 18 s each on 16 vCPUs (AMD EPYC), summing to 2.2 min.", "The learned potential PET-OMat, screening of polarisation-switching paths (12 atoms, 3 paths): 14 s on 4 vCPUs (Intel Xeon).", "Together these used 62 vCPU-minutes."]}}